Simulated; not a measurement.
{"material": "amorphous SiO₂/largely crystalline HfO₂ with an oxide layer of 50% C and 50% Gd", "family": "dipole layers between amorphous silica and largely crystalline hafnia", "design": {"dopant": "Gd", "codopant": "C", "share": 50}, "added_cations_1e14_per_cm2": {"C": 3.63, "Gd": 3.63}, "method": "Learned potentials made this structure. NEP89 quenched the two films, and PET-MAD relaxed them, and then, with every mass set to 25 u, melted the middle of the stack at 5000 K, held it at 3200 K for 4.5 ps, cooled it to 1400 K in 9 ps and then to 100 K, and relaxed it. r²SCAN in VASP at 420 eV (PAW, Γ point, dipole correction) then relaxed it for up to 12 steps, towards 0.12 eV/Å. Atoms tagged 0 stayed where the potentials put them, and those tagged 2 moved as one body. A threshold shift is the vacuum step of a blank, which is the same stack with a layer of HfO₂, less this stack's. The learned potential is poor for open 4f shells, so it melted Y in place of Gd, and only the DFT relaxation tells the two apart. There Gd is trivalent, with its 4f electrons held in the core, so their levels are left out of the gap. In trials with C alone, no chain of bonds joined the silica to the hafnia in 12 of 16 cells. The shift of such a cell is that of two separate faces with the oxide between them, and not of a bonded gate stack. About half of the carbon was free CO₂. Our DFT code has no PAW file of Eu, Gd or Yb with 4f in the core, so VASP calculated these cells. The undoped ones are our DFT code's.", "check_against_measurements": "This method missed its check: for six elements, differences between mean shifts were 0.32 V off, where 0.25 was allowed and predicting no change gives 0.44. That supports a large change's direction, and not its size. The other quantities are unchecked. No measured shift was compared for C. Measured with Gd alone, in other stacks: about −0.35 V from a cap of unknown dose, though +0.11 V without the gate's silicon overlayer (Caraveo-Frescas et al., Applied Physics Letters, 2012).", "limits": "There is no silicon channel, gate metal or fixed charge, and the layer was put at the interface by hand. The potentials have no explicit long-range electrostatics. PET-MAD's energies favour large dipoles more than r²SCAN's do, so it probably exaggerates differences between layers. The slab's free faces can set its gap. The melt's height is fixed by an assumed volume for each oxide, which the added thickness mostly repeats.", "note": "This is one small glass. Its step scatters from glass to glass by 0.6 to 1.2 V, depending on the layer, so only the mean of many is a prediction. A state's shares are of its weight inside VASP's PAW spheres, and another division would give other shares.", "zero_of_the_shifts": "The blank only adds HfO₂ to HfO₂, which should shift nothing, yet its vacuum step lies 0.26 ± 0.05 V from that of the stack with no layer, for an unknown cause. So the zero of these shifts is unsure by about that much, and those from the blank were mostly more negative than the measured ones.", "threshold_shift_of_all_cells_V": {"mean": -0.53, "standard_error": 0.09, "cells": 125, "mean_from_the_stack_with_no_layer": -0.276}, "r2SCAN": {"vacuum_step_hafnia_less_silica_eV": -1.571, "slab_gap_eV": 4.587, "highest_filled_state_shares": {"O": 0.95, "Si": 0.0, "Hf": 0.05, "Gd": 0.0, "C": 0.0}, "lowest_empty_state_shares": {"O": 0.15, "Si": 0.0, "Hf": 0.84, "Gd": 0.01, "C": 0.0}, "threshold_shift_V": -0.324, "largest_force_left_eV_per_angstrom": 0.295, "dopants": {"C": {"effective_coordination_number": 2.93, "oxygen_bond_angstrom": 1.287, "share_of_its_oxygens_on_Si": 0.0, "share_of_its_oxygens_on_Hf": 0.42}, "Gd": {"effective_coordination_number": 5.55, "oxygen_bond_angstrom": 2.304, "share_of_its_oxygens_on_Si": 0.1, "share_of_its_oxygens_on_Hf": 0.57}}, "Si_O_Si_bridges": 47, "oxygens_on_one_Si": 2, "O_O_bonds": 0}, "structure_from_the_learned_potentials": {"cell_angstrom": [10.5, 10.5, 30.0], "elements": "O O O O Si Si O Si Si Si Si O O Si O O O O Si O O O Si O O O Si Si O Si Si Si Si O O O O Si O O O Si O Si O O O O Si O O O O O O Si Si O Si O O O O O Si O O O O Si O O Hf O O O O O O O O O O O O O O Hf O Hf O Hf O O Hf O O O O O Hf Hf O Hf O O O O O Hf O Hf Hf Hf O Hf O Hf O Hf O O O O O O Hf Hf Hf O Hf O O O Hf Hf Hf O O O O Hf Hf O O Gd O C Gd O O O O O C Gd O C O O C O O O Gd O", "tags": "1110011010111111010010010010010001010111011110111000001101001110101001011121111211222112221122121211212122222221122212121212111222121121211211121111111111111111111111", "positions_angstrom": [[1.351, 3.301, 10.714], [10.442, 6.181, 13.481], [1.579, 4.236, 13.141], [1.158, 9.436, 7.407], [10.282, 9.322, 8.213], [6.758, 5.777, 12.532], [3.651, 0.151, 12.801], [3.871, 9.848, 6.721], [0.915, 3.052, 12.267], [7.702, 5.45, 6.673], [3.843, 0.206, 9.612], [4.096, 6.723, 10.914], [1.179, 5.884, 11.119], [9.241, 7.305, 13.478], [4.628, 8.333, 12.884], [9.804, 3.107, 12.419], [6.388, 6.367, 6.474], [1.089, 9.739, 12.147], [8.786, 3.986, 9.066], [4.925, 8.612, 6.551], [10.211, 4.689, 9.278], [4.45, 1.598, 9.043], [5.206, 7.167, 7.234], [8.969, 0.041, 11.642], [5.641, 7.363, 8.799], [8.546, 9.056, 5.633], [4.115, 6.856, 12.531], [4.771, 2.083, 7.53], [7.656, 3.997, 5.938], [1.154, 4.732, 9.966], [1.164, 9.407, 5.795], [3.706, 4.853, 8.13], [9.131, 0.048, 6.036], [4.883, 4.893, 9.257], [3.899, 6.18, 7.194], [8.12, 3.485, 10.419], [9.299, 10.493, 7.666], [8.243, 3.212, 12.004], [7.417, 1.914, 12.402], [5.232, 5.821, 13.126], [9.624, 7.906, 7.753], [10.151, 9.458, 11.416], [2.646, 6.624, 13.19], [7.874, 0.421, 12.81], [4.855, 9.914, 10.625], [0.422, 7.996, 5.387], [2.525, 0.577, 10.472], [6.635, 6.069, 10.929], [5.356, 6.276, 9.97], [3.931, 3.467, 7.298], [6.352, 2.299, 7.397], [4.395, 0.877, 6.486], [0.125, 0.099, 5.33], [2.744, 9.601, 5.537], [9.21, 7.845, 14.978], [2.221, 0.394, 12.056], [9.46, 7.758, 6.117], [9.609, 8.137, 12.141], [7.792, 2.586, 6.744], [8.871, 6.288, 5.897], [7.479, 4.376, 12.803], [8.584, 0.348, 14.236], [7.71, 6.851, 13.215], [8.246, 1.367, 5.754], [4.945, 9.794, 12.259], [8.867, 2.793, 7.955], [1.54, 1.671, 12.755], [2.251, 5.004, 8.828], [7.91, 5.144, 8.278], [1.316, 5.782, 12.742], [3.472, 9.816, 8.309], [10.424, 9.337, 9.819], [2.008, 2.493, 19.445], [2.835, 4.084, 16.133], [1.517, 9.506, 24.667], [6.13, 7.737, 19.043], [0.5, 9.51, 20.719], [5.773, 9.492, 20.814], [5.756, 2.561, 20.682], [6.76, 6.008, 24.67], [3.232, 9.478, 20.972], [5.997, 4.47, 18.774], [1.832, 7.756, 22.851], [9.575, 9.511, 24.618], [9.572, 6.015, 24.625], [0.837, 7.727, 18.91], [8.479, 9.441, 20.89], [5.612, 0.758, 24.239], [4.362, 4.266, 22.657], [8.204, 6.012, 23.148], [8.249, 5.055, 16.398], [4.691, 7.776, 20.552], [4.362, 0.759, 22.652], [7.088, 4.26, 22.854], [7.28, 6.032, 19.415], [7.087, 0.76, 22.854], [3.38, 7.843, 18.943], [4.318, 6.018, 24.616], [8.467, 6.127, 21.041], [3.522, 4.032, 18.861], [5.616, 4.26, 24.242], [4.719, 0.771, 20.533], [7.086, 7.76, 22.857], [4.691, 4.237, 20.556], [1.835, 0.758, 22.85], [9.614, 0.76, 22.664], [9.574, 2.51, 24.619], [6.761, 9.51, 24.67], [1.833, 4.262, 22.845], [2.95, 9.508, 23.134], [4.319, 9.511, 24.607], [9.866, 0.77, 20.493], [1.996, 9.634, 19.34], [0.37, 0.758, 24.245], [9.613, 4.262, 22.665], [5.612, 7.759, 24.243], [8.591, 4.433, 19.123], [0.37, 4.259, 24.246], [5.78, 5.98, 20.832], [0.367, 7.757, 24.249], [8.65, 0.618, 18.832], [1.516, 6.005, 24.668], [8.697, 7.503, 18.771], [1.517, 2.512, 24.662], [0.954, 4.267, 19.067], [10.453, 9.6, 16.694], [4.74, 4.496, 17.107], [2.953, 6.01, 23.137], [8.202, 9.51, 23.146], [4.319, 2.511, 24.606], [9.931, 4.243, 20.576], [6.761, 2.51, 24.666], [2.146, 9.683, 17.16], [0.827, 0.856, 19.003], [8.204, 2.51, 23.145], [9.882, 7.764, 20.491], [2.951, 2.511, 23.132], [6.414, 0.746, 16.061], [8.548, 2.453, 20.948], [9.615, 7.757, 22.664], [0.488, 6.044, 20.798], [1.954, 6.05, 19.37], [7.191, 9.51, 19.259], [4.362, 7.758, 22.654], [6.434, 3.742, 16.238], [3.684, 7.884, 16.738], [8.379, 2.836, 16.773], [7.723, 3.911, 16.446], [7.342, 2.503, 19.099], [6.443, 10.12, 12.742], [3.242, 5.99, 20.916], [1.352, 8.004, 15.996], [3.297, 0.822, 19.116], [0.781, 5.039, 16.128], [1.971, 4.97, 16.47], [8.695, 0.572, 16.302], [6.062, 0.647, 18.984], [6.188, 10.087, 16.475], [7.228, 9.464, 17.069], [5.03, 6.256, 16.612], [1.115, 9.121, 16.584], [2.447, 5.918, 17.296], [0.541, 2.503, 20.846], [5.089, 9.48, 16.37], [9.822, 6.83, 16.668], [3.232, 2.588, 21.031]]}, "structure_after_r2SCAN": {"cell_angstrom": [10.5, 10.5, 30.0], "elements": "O O O O Si Si O Si Si Si Si O O Si O O O O Si O O O Si O O O Si Si O Si Si Si Si O O O O Si O O O Si O Si O O O O Si O O O O O O Si Si O Si O O O O O Si O O O O Si O O Hf O O O O O O O O O O O O O O Hf O Hf O Hf O O Hf O O O O O Hf Hf O Hf O O O O O Hf O Hf Hf Hf O Hf O Hf O Hf O O O O O O Hf Hf Hf O Hf O O O Hf Hf Hf O O O O Hf Hf O O Gd O C Gd O O O O O C Gd O C O O C O O O Gd O", "tags": "1110011010111111010010010010010001010111011110111000001101001110101001011121111211222112221122121211212122222221122212121212111222121121211211121111111111111111111111", "positions_angstrom": [[1.375, 3.311, 10.728], [10.45, 6.25, 13.47], [1.532, 4.242, 13.172], [1.158, 9.436, 7.407], [10.282, 9.322, 8.213], [6.796, 5.818, 12.554], [3.637, 0.142, 12.81], [3.871, 9.848, 6.721], [0.915, 3.055, 12.268], [7.702, 5.45, 6.673], [3.849, 0.201, 9.614], [4.117, 6.737, 10.936], [1.189, 5.879, 11.129], [9.268, 7.389, 13.422], [4.634, 8.342, 12.921], [9.799, 3.066, 12.396], [6.388, 6.367, 6.474], [1.048, 9.766, 12.155], [8.786, 3.986, 9.066], [4.925, 8.612, 6.551], [10.217, 4.671, 9.284], [4.45, 1.598, 9.043], [5.206, 7.167, 7.234], [8.936, 0.052, 11.614], [5.641, 7.363, 8.799], [8.546, 9.056, 5.633], [4.132, 6.858, 12.552], [4.771, 2.083, 7.53], [7.656, 3.997, 5.938], [1.158, 4.736, 9.968], [1.164, 9.407, 5.795], [3.706, 4.853, 8.13], [9.131, 0.048, 6.036], [4.881, 4.904, 9.267], [3.899, 6.18, 7.194], [8.113, 3.512, 10.419], [9.299, 10.493, 7.666], [8.236, 3.23, 11.998], [7.366, 1.946, 12.353], [5.269, 5.843, 13.15], [9.624, 7.906, 7.753], [10.13, 9.481, 11.385], [2.667, 6.604, 13.197], [7.859, 0.468, 12.783], [4.862, 9.92, 10.642], [0.422, 7.996, 5.387], [2.531, 0.571, 10.481], [6.645, 6.103, 10.951], [5.368, 6.286, 9.98], [3.931, 3.467, 7.298], [6.352, 2.299, 7.397], [4.395, 0.877, 6.486], [0.125, 0.099, 5.33], [2.744, 9.601, 5.537], [9.337, 8.136, 14.83], [2.21, 0.392, 12.061], [9.46, 7.758, 6.117], [9.581, 8.12, 12.016], [7.792, 2.586, 6.744], [8.871, 6.288, 5.897], [7.532, 4.421, 12.813], [8.628, 0.48, 14.178], [7.733, 6.898, 13.257], [8.246, 1.367, 5.754], [4.947, 9.803, 12.275], [8.867, 2.793, 7.955], [1.554, 1.682, 12.769], [2.251, 5.004, 8.828], [7.91, 5.144, 8.278], [1.316, 5.793, 12.756], [3.472, 9.816, 8.309], [10.446, 9.375, 9.806], [2.283, 2.988, 19.343], [3.103, 4.56, 16.084], [1.829, 10.005, 24.539], [6.401, 8.227, 18.961], [0.78, 10.017, 20.597], [6.05, 9.981, 20.708], [6.025, 3.054, 20.544], [7.072, 6.506, 24.541], [3.514, 9.962, 20.852], [6.254, 4.997, 18.694], [2.144, 8.254, 22.722], [9.887, 10.01, 24.489], [9.884, 6.514, 24.496], [1.107, 8.232, 18.827], [8.765, 9.933, 20.799], [5.924, 1.257, 24.11], [4.674, 4.764, 22.529], [8.516, 6.51, 23.019], [8.512, 5.515, 16.274], [4.968, 8.27, 20.435], [4.674, 1.257, 22.524], [7.4, 4.759, 22.726], [7.549, 6.533, 19.335], [7.399, 1.258, 22.725], [3.65, 8.332, 18.824], [4.63, 6.517, 24.487], [8.753, 6.63, 20.933], [3.796, 4.515, 18.758], [5.928, 4.758, 24.113], [4.993, 1.256, 20.416], [7.398, 8.258, 22.728], [4.974, 4.736, 20.444], [2.147, 1.257, 22.722], [9.926, 1.258, 22.535], [9.886, 3.008, 24.49], [7.073, 10.008, 24.541], [2.145, 4.761, 22.716], [3.262, 10.006, 23.005], [4.631, 10.009, 24.478], [10.152, 1.269, 20.376], [2.257, 10.13, 19.227], [0.682, 1.256, 24.116], [9.925, 4.761, 22.536], [5.924, 8.258, 24.114], [8.875, 4.96, 19.012], [0.682, 4.757, 24.117], [6.064, 6.477, 20.744], [0.679, 8.255, 24.12], [8.92, 1.079, 18.741], [1.828, 6.503, 24.54], [8.95, 8.013, 18.704], [1.829, 3.01, 24.533], [1.238, 4.766, 18.99], [10.635, 9.896, 16.608], [5.024, 4.911, 17.026], [3.265, 6.508, 23.008], [8.514, 10.008, 23.018], [4.631, 3.009, 24.478], [10.22, 4.74, 20.454], [7.073, 3.008, 24.537], [2.332, 10.134, 17.051], [1.098, 1.356, 18.892], [8.516, 3.008, 23.016], [10.165, 8.267, 20.385], [3.263, 3.01, 23.003], [6.683, 1.28, 16.07], [8.84, 2.959, 20.819], [9.927, 8.255, 22.535], [0.766, 6.548, 20.686], [2.221, 6.558, 19.274], [7.467, 9.992, 19.178], [4.674, 8.257, 22.526], [6.725, 4.148, 16.223], [3.945, 8.354, 16.572], [8.725, 3.291, 16.612], [8.027, 4.358, 16.334], [7.603, 2.987, 18.941], [6.436, 10.146, 12.78], [3.535, 6.486, 20.798], [1.622, 8.451, 15.798], [3.559, 1.301, 19.016], [1.02, 5.465, 16.005], [2.205, 5.433, 16.389], [8.995, 1.012, 16.175], [6.316, 1.108, 18.882], [6.446, 10.593, 16.425], [7.481, 9.941, 17.004], [5.253, 6.668, 16.545], [1.342, 9.521, 16.456], [2.623, 6.418, 17.206], [0.821, 2.995, 20.733], [5.347, 9.99, 16.278], [10.062, 7.289, 16.586], [3.517, 3.086, 20.915]]}, "run_times": ["melt and quench of 2 cells with the learned potential PET-MAD, 64 runs (166 atoms): 3,452 to 7,091 s each on 4 vCPUs (AMD EPYC).", "r²SCAN relaxation in VASP, 126 runs (166 atoms): 1,033 to 8,499 s each on 16 vCPUs (AMD EPYC, Intel Xeon).", "HSE06 single point in VASP, 4 runs (166 atoms): 1,476 to 3,916 s each on 16 vCPUs (AMD EPYC)."]}